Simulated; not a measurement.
{"step": "AlH(CH3)F* → AlH(CH3)* + F*", "face": "γ-TiAl(110)", "about": "Part of a network of reactions for the thermal atomic layer deposition of TiAl on itself. The slab was cut from the crystal at rev-vdW-DF2's lattice (a = 2.808, c = 4.064 Å), and is 8.4 Å thick, with its lowest 57% of atoms held and Al outermost. Its indices are those of the usual four-atom cell, whose a is √2 times that one. In rev-vdW-DF2 it had the lowest surface energy, by only 1 to 3%, of 8 endings of 5 low-index faces that aren't polar, each in its smallest cell, at chemical potentials midway between those of the film's equilibria with its two neighbouring solids. In rev-vdW-DF2's tests of this slab with Cl, CO and an adatom, a finer k-mesh than the energies' moved an energy of adsorption by up to 0.02 eV (1.3%), a wider cell (where the site was the same) by 0.02 eV (1.4%), and more held layers by 0.09 eV (6.0%), where the percentages are of those energies' mean size. The film is taken to be this form of the crystal, though it may grow in another, or be amorphous. The clean slab has no moment in rev-vdW-DF2, but r²SCAN+rVV10 has a magnetic state that is 5 meV an atom lower, which isn't used.", "method": "Plane-wave PAW DFT in our DFT code. rev-vdW-DF2 made the structures and vibrations, from starts that learned potentials proposed, and r²SCAN+rVV10, optB88-vdW and RPBE are single points on those structures. optB88-vdW is close kin to rev-vdW-DF2, so their agreement shows little, and RPBE has no dispersion, so it binds large fragments too weakly. A star marks what is adsorbed. Each fragment is alone in its cell on a clean face, where a film that grows is crowded and rough. Energies are electronic, with no zero-point energy unless they say so. The slab is Al48Ti36, with its lowest 48 atoms held, in a cell of 1.37 nm² by 25 Å, with a dipole correction. Its k-mesh is 2×2 shifted for structures and 3×3 for energies, which are extrapolated from a Gaussian smearing of 0.2 eV. Each energy had a search for lower electronic states. rev-vdW-DF2's also tested for a magnet, and the other methods have spin only where it found one. Wavenumbers are with the slab held still, so by the reduced mass the stretch of a bond to one of its atoms is too low, by up to about half where that atom is much the lighter. Reactants and products are each at their lowest found, and apart, from runs that aren't among those timed here. Free molecules and solids were relaxed in rev-vdW-DF2 too, in cells and meshes of their own, and each method has one cutoff for them and the slab. Atoms count as bonded within 1.22 times the sum of their covalent radii plus 0.1 Å, and hollows of different stacking aren't told apart.", "search": "The learned potential PET-MAD began 18 scans and 40 guesses with the bonds half made, and refined the lowest, which it also tried at 24 other places. Another learned potential climbed from 32 copies of the lowest tops. DFT tried 4 of the lowest paths, and a lower one may exist. Moves between sites and conformers are taken to be faster than the step. One calculator jumped between all these structures, which is the likely cause of any warning on its trajectory's energy.", "known_errors": ["Against 15 barriers of small molecules on Ru, Rh, Ir and NiAl, derived from measurements (three are those of functionals that match molecular beams, one of them RPBE), the mean absolute error was 0.41 eV (46% of the mean size) in rev-vdW-DF2, 0.50 (55%) in r²SCAN+rVV10, 0.35 (39%) in optB88-vdW and 0.16 (18%) in RPBE. On average rev-vdW-DF2 put the 7 from the gas 0.56 eV (77%) too low, the 5 splittings on the surface 0.29 eV (31%) too low and the 3 recombinations 0.28 eV (22%) too high. In rev-vdW-DF2, 29 differences between them of over 0.2 eV (0.87 on average) were 58% off, and 86% had the right sign. So rev-vdW-DF2 missed our pass mark (0.2 eV and 25%, with differences under 50% off and 85% right in sign). RPBE met it. Trends between faces are barely tested. No measured case had a halogen, a precursor or a large ligand, or was on Mo or a silicide.", "In all 26 whole reactions that were checked against tabulated enthalpies (of metal halides, carbonyls and RuO₄), all four methods put the way from the gaseous precursor to the film too far uphill, by a mean 1.6 to 1.9 eV a molecule (47% to 57% of the mean size). Their spread doesn't show this error, and how it's shared among the steps is unknown.", "A random 162 steps were searched again on PET-MAD alone, about three times as hard and from another seed. In rev-vdW-DF2 its top was over 0.1 eV lower (about 14% of a typical barrier) in 24, and that much higher in 11. Only 10 of the lower ones were converged saddles that lead to the products, and those were at most 0.5 eV lower.", "As a test of the program alone, VASP made r²SCAN+rVV10 single points on the same structures for 1099 steps of smaller fragments without spin. Its barriers differed from our DFT code's by a mean 0.004 eV (0.6% of their mean size), and by at most 0.03."], "outcome": "The top is a saddle that was converged on DFT's forces, with a negative curvature along its mode. DFT relaxations from its two sides gave the structures before and after it. Those could stop at 0.05 eV/Å, so either may be a shelf and no true minimum.", "top_above_the_reactants_eV": {"rev-vdW-DF2": 0.5, "r²SCAN+rVV10": 0.56, "optB88-vdW": 0.46, "RPBE": 0.38, "range": "0.18 eV, 38% of their mean size (0.10 eV without RPBE)"}, "top_above_the_free_molecule_eV": {"rev-vdW-DF2": -1.36, "r²SCAN+rVV10": -1.57, "optB88-vdW": -1.35, "RPBE": -0.87, "range": "0.70 eV, 54% of their mean size (0.22 eV without RPBE)", "signs": "agree"}, "reaction_energy_eV": {"rev-vdW-DF2": 0.37, "r²SCAN+rVV10": 0.42, "optB88-vdW": 0.35, "RPBE": 0.3, "range": "0.12 eV, 33% of their mean size (0.07 eV without RPBE)", "signs": "agree"}, "rates": {"about": "By transition-state theory, at kT/h over the highest in free energy of the top and the two sides, with no tunnelling, diffusion or count of equivalent paths. Where two fragments meet, a constant is per site, and is to be multiplied by both coverages. The adsorbate's atoms vibrate harmonically on a rigid slab, with imaginary modes and those under 50 cm⁻¹ raised to that, which understates the entropy of what is loosely bound.", "°C": [200, 300, 400], "forward": {"rev-vdW-DF2_zero_point_change_to_the_top_eV": 0.01, "rev-vdW-DF2_prefactor_over_the_top_at_300_°C_per_s": "5.3e+12", "log10_rate_constant_per_s": {"rev-vdW-DF2": [7.3, 8.3, 9.0], "r²SCAN+rVV10": [6.7, 7.8, 8.5], "optB88-vdW": [7.8, 8.7, 9.3], "RPBE": [8.6, 9.4, 9.9], "range": [1.9, 1.6, 1.4], "range_without_RPBE": [1.1, 0.9, 0.8]}}, "backward": {"rev-vdW-DF2_zero_point_change_to_the_top_eV": 0.0, "rev-vdW-DF2_prefactor_over_the_top_at_300_°C_per_s": "4.1e+12", "log10_rate_constant_per_s": {"rev-vdW-DF2": [11.3, 11.5, 11.7], "r²SCAN+rVV10": [11.2, 11.4, 11.6], "optB88-vdW": [11.5, 11.7, 11.8], "RPBE": [11.8, 12.0, 12.1], "range": [0.6, 0.6, 0.5], "range_without_RPBE": [0.3, 0.3, 0.2]}}, "from_the_gas": {"about": "Of an ideal gas that is trapped at every collision, and then either leaves or takes this step, on 15 sites a nm².", "collisions_per_site_and_s_at_10_Pa": [10000.0, 9300.0, 8600.0], "log10_chance_per_collision": {"rev-vdW-DF2": [0.0, 0.0, 0.0], "r²SCAN+rVV10": [0.0, 0.0, 0.0], "optB88-vdW": [0.0, 0.0, 0.0], "RPBE": [0.0, 0.0, 0.0], "range": [0.0, 0.0, 0.0], "range_without_RPBE": [0.0, 0.0, 0.0]}}}, "in_rev-vdW-DF2": {"apart": {"AlH(CH3)F*": "Al to 2 Al and 2 Ti; F to 1 Al; H to 1 Ti", "AlH(CH3)*": "Al to 4 Al and 1 Ti; H to 1 Al", "F*": "F to 2 Al"}, "along_the_path": {"before": {"eV_against_the_top_on_the_structures_mesh": -0.04, "parting_Al1–F6_Å": 1.93, "bonded": "Al to 3 Al and 1 Ti; F to 1 Al; H to 1 Al"}, "top": {"eV_against_the_top_on_the_structures_mesh": 0.0, "parting_Al1–F6_Å": 2.42, "bonded": "Al to 4 Al and 1 Ti; F to 1 Al; H to 1 Al"}, "after": {"eV_against_the_top_on_the_structures_mesh": -0.05, "parting_Al1–F6_Å": 3.17, "bonded": "Al to 3 Al and 1 Ti; F to 1 Al; H to 1 Al"}}, "at_the_top": {"bonds_to_the_slab_Å": {"Al1–Al(s)": [2.69, 2.81, 3.04, 3.11], "Al1–Ti(s)": [2.75], "F6–Al(s)": [1.74], "H7–Al(s)": [1.68]}, "own_bonds_Å": {"Al1–C2": 1.97, "C2–H3": 1.1, "C2–H4": 1.1, "C2–H5": 1.1, "Al1–H7": 1.89}, "bader_charge_e": -1.3, "bader_charges_e": {"Al1": 1.17, "C2": -0.68, "H3": 0.01, "H4": 0.01, "H5": -0.0, "F6": -0.94, "H7": -0.86}, "work_function_eV": {"clean": 4.29, "with_it": 4.56}, "d_band_centre_of_the_bonded_atoms_when_clean_eV": 1.13, "largest_move_of_a_slab_atom_Å": 0.22, "wavenumbers_cm-1": "80i 50 93 115 130 160 198 205 463 494 611 628 688 868 1163 1392 1398 1527 2935 3008 3032", "structure_Å": "Al1 0.00 0.00 1.43; C2 -0.48 0.49 3.28; H3 0.04 -0.18 3.98; H4 -1.56 0.38 3.46; H5 -0.17 1.52 3.50; F6 -1.61 -1.77 1.84; H7 1.66 0.84 1.74; Ti(s) -0.09 -0.42 -1.28; Al(s) 1.96 -1.84 0.00; Al(s) -2.17 -1.87 0.20; Al(s) 2.15 0.98 0.14; Al(s) -2.17 1.01 -0.04"}}, "notes": ["No barrier was sought between the gas and its adsorbed state."], "run_times": ["a search for a fragment's poses with the learned potential PET-MAD (91 atoms): 476 s on 16 vCPUs (AMD EPYC).", "a search for a step's saddles with the learned potential PET-MAD (91 atoms): 1,105 s on 16 vCPUs (Intel Xeon).", "rev-vdW-DF2 search for a saddle and its ends in our DFT code, with the learned potential PET-MAD choosing the steps, 2 runs (91 atoms): 805 to 1,843 s each on 16 vCPUs (Intel Xeon).", "rev-vdW-DF2 relaxation of a slab in our DFT code (84 atoms): 24 s on 16 vCPUs (AMD EPYC).", "rev-vdW-DF2 single point on a slab in our DFT code, with a search for lower electronic states, 3 runs (84 to 91 atoms): 22 to 480 s each on 16 vCPUs (AMD EPYC, Intel Xeon).", "r²SCAN+rVV10 single point on a slab in our DFT code, with a search for lower electronic states, 2 runs (84 to 91 atoms): 85 to 202 s each on 16 vCPUs (AMD EPYC).", "optB88-vdW single point on a slab in our DFT code, with a search for lower electronic states, 2 runs (84 to 91 atoms): 35 to 158 s each on 16 vCPUs (AMD EPYC, Intel Xeon).", "RPBE single point on a slab in our DFT code, with a search for lower electronic states, 2 runs (84 to 91 atoms): 26 to 61 s each on 16 vCPUs (AMD EPYC, Intel Xeon).", "searches for saddles and their ends with a learned potential, and not DFT (91 atoms): 23 s on one shared H100.", "rev-vdW-DF2 force constants of an adsorbate by finite differences in our DFT code, 2 runs (91 atoms): 307 to 401 s each on 16 vCPUs (AMD EPYC)."]}